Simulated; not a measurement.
{"formula": "K5Mn2S6", "space_group": "C2/c", "property": "relaxed structure and formation energy", "method": {"name": "r²SCAN+rVV10", "program": "dft"}, "notes": ["The hull is built from a list of measured and predicted phases of these elements, in the same method. Most of those were relaxed by a learned potential and then loosely by DFT, which in a few left the potential's cell as it was.", "In our tests the cohesive energies of 22 transition metals missed by 0.4 eV per atom on average, and a compound carries its elements' errors in proportion.", "A label such as K1 counts that element's sites, in the structure's order.", "The formation energy is relative to bcc K, antiferromagnetic δ-Mn (lower in r²SCAN+rVV10 than its usual form) and orthorhombic S₈.", "Our list of phases has no other structure of this formula, so none was compared.", "Its gap is called direct or indirect in the zone of the magnetic cell, which is twice as large as the crystal's primitive cell and folds its bands.", "r²SCAN+rVV10 can choose the wrong magnetic order, or give one to a crystal that really has none."], "caution": "Some of these results are doubtful; see the notes after them.", "structure": {"cell": {"a": 11.967, "b": 7.958, "c": 16.121, "beta": 101.13}, "sites": [["K", "4e", 0, 0.15, 0.25], ["K", "8f", 0.0489, 0.2338, 0.9986], ["K", "8f", 0.1614, 0.383, 0.7235], ["Mn", "8f", 0.2284, 0.368, 0.4307], ["S", "8f", 0.0637, 0.4684, 0.3708], ["S", "8f", 0.148, 0.028, 0.6399], ["S", "8f", 0.2055, 0.0793, 0.4331]], "relaxed_in": "r²SCAN+rVV10", "before_relaxation": {"source": "a calculated one from the Alexandria database", "space_group": "C2/c", "cell": {"a": 12.456, "b": 8.036, "c": 16.326, "beta": 101.92}, "sites": [["K", "4e", 0, 0.1503, 0.25], ["K", "8f", 0.0426, 0.2356, 0.9993], ["K", "8f", 0.1582, 0.3891, 0.7267], ["Mn", "8f", 0.2281, 0.3718, 0.4278], ["S", "8f", 0.0625, 0.4654, 0.3751], ["S", "8f", 0.1454, 0.0377, 0.6396], ["S", "8f", 0.2169, 0.0899, 0.4333]]}}, "values": {"formation_energy_eV_per_atom": -1.163, "energy_above_hull_meV_per_atom": 74, "cohesive_energy_eV_per_atom": 3.47, "band_gap_eV": 0.06, "gap_is_direct": false, "least_direct_gap_eV": 0.08, "density_g_per_cm3": 2.19, "volume_Å3_per_atom": 28.97, "magnetic_order": "antiferromagnetic", "kind_of_order_is_decided_in_this_method": true, "net_moment_μB_per_formula_unit": 0.0, "dimensions_of_bonding": 3, "is_polar": false, "nearest_neighbours_Å": {"Mn–S": 2.17, "K–S": 3.06}, "neighbours": {"K1": "6 S (2 at 3.08, 2 at 3.20 and 2 at 3.50 Å)", "K2": "6 S at 3.15 to 3.65 Å [1 more S at 4.02 Å]", "K3": "5 S at 3.06 to 3.25 Å", "Mn": "4 S at 2.17 to 2.32 Å and 1 Mn at 2.89 Å [MnS₄ tetrahedron, angles 101 to 119°]", "S1 and S2": "1 Mn at 2.17 to 2.20 Å and 5 K at 3.06 to 3.34 Å", "S3": "2 Mn at 2.23 and 2.32 Å (79° apart) and 4 K at 3.25 to 3.65 Å"}, "shortest_distances_of_other_pairs_Å": {"K–Mn": 3.63, "K–K": 3.9}, "lowest_mixture_of_other_formulas": [{"formula": "K2MnS2", "space_group": "Ibam", "share_of_atoms": 0.625, "formation_energy_eV_per_atom": -1.351, "structure_is_from": "the Materials Project"}, {"formula": "K2S3", "space_group": "Cmc2_1", "share_of_atoms": 0.288, "formation_energy_eV_per_atom": -0.972, "structure_is_from": "the Materials Project"}, {"formula": "K2Mn3S4", "space_group": "P2/c", "share_of_atoms": 0.086, "formation_energy_eV_per_atom": -1.298, "structure_is_from": "the Materials Project"}], "energy_above_that_mixture_meV_per_atom": 74}, "notes_on_the_results": {"notes": ["DFT reaches this structure both by itself and after a learned potential has taken the relaxation's first steps. No distortion of lower symmetry was looked for, except any that an order of spins or orbitals brings, so the crystal may be unstable against one.", "Through its 4 S, Mn shares an edge with 1 Mn. That count leaves out K.", "In its magnetic order, a distortion shifts atoms by up to 0.03 Å, which is averaged out in the structure that is given.", "Calculated moments can open a gap as narrow as this crystal's in one that is really a metal, as r²SCAN's do in TaSe₂, though a real gap may also be wider."], "on_the_method": {"known_error": "On compounds with a large volume per atom in our tests, it missed measured formation enthalpies by 0.06 eV per atom and volumes by 1.7% on average. Its competing phases and elements may have used any of our builds. Put on one zero, their energies agreed within 0.13 meV per atom in nine of ten, but about one magnetic run in fifty ended in another state."}}, "run_times": {"relaxation_and_ground_state": ["The learned potential PET-OMat, first guess at the structure, which DFT may not use (26 atoms): 11 s on 4 vCPUs (AMD EPYC).", "r²SCAN+rVV10 single point, 59 runs: from 8 s (26 atoms, 24 k-points, light settings) to 3.3 min (52 atoms, 72 k-points, spin-polarised) on 16 vCPUs, summing to 44 min.", "r²SCAN+rVV10 relaxation, 11 runs (spin-polarised): from 40 s (26 atoms, 30 k-points, 2 steps) to 7.0 min (52 atoms, 30 k-points, 9 steps) on 16 vCPUs (Intel Xeon), summing to 28 min.", "r²SCAN+rVV10 single point with band energies, 2 runs (52 atoms, 80 k-points, spin-polarised): 7.2 min (bands at 110 k-points) and 7.4 min (bands at 67 k-points) on 16 vCPUs (Intel Xeon).", "Together these used 23 vCPU-hours."]}}